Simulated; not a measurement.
{"material": "amorphous Ti₅₆Al₃₀Ge₁₄ oxide", "family": "optical oxide films and glasses", "design": {"base": "Ti", "second": "Ge", "second_percent": 14, "third": "Al", "third_percent": 30, "fourth": null, "fourth_percent": 0}, "nominal_atomic_percent": {"Al": 10.53, "Ge": 4.91, "O": 64.91, "Ti": 19.65}, "method": "One cell of this glass, which learned potentials quenched from the melt and DFT then relaxed. One cell's values scatter about the glass's. Springs kept the hot anions from pairing. So fast a quench leaves more disorder than a real glass has, and the composition may really crystallise or unmix. VASP then calculated the cells in r²SCAN+rVV10 at one k-point, without spin. A cell counts as relaxed if no force is over 0.15 eV/Å. A learned potential proposes how the ions follow a strain or a field, and directions in which it slides are pinned. That can leave one cell's modulus a fifth too high. The moduli are Voigt's averages, an upper bound. Neighbours are counted within 1.32 times the cation's usual distance to its three nearest anions, and their means are over the cations. The mean bond length averages each kind of bond's median. The formation energy is from the elements' crystals and molecules, whose runs had their own cutoff and k-meshes, with no correction. The electrons' responses are plain r²SCAN's. The spectrum is of independent electrons on a finer mesh, with the empty bands raised by HSE06's shift. Tauc's line is fitted where α is 30,000 to 200,000 per cm, and no gap is given where it ends well below the cells' lowest transitions. The index is at 633 nm, from ε∞ in a finite field, with that spectrum's dispersion.", "check_against_measurements": {"summary": "Against measurements on dense films and bulk glasses of oxides and oxynitrides, this method's mean error, and its root-mean-square error in a change, were: density 1% low and 5% (45 cases); Young's modulus 18% low and 21% (29 cases); index 1% high and 3% (34 cases); dielectric constant κ 3% low and 37% (76 cases); Tauc gap 13% low and 23% (31 cases, and 1 with no value). Over amorphous materials of all sorts, they were 1% high and 2% for 50 bond lengths, and 1% high and 13% for 53 coordination numbers. No formation energy or thermal conductivity was compared.", "properties": {"density": {"bar": "met", "least_change_taken_as_resolved": "12%"}, "Young's modulus": {"bar": "missed, with an error in a change of 21% (23% among films), against a bar of 11% and 64% for predicting no change", "least_change_taken_as_resolved": "26%"}, "refractive index": {"bar": "missed, with an error in a change of 4.1% among films, against a bar of 3.5% and 19% for predicting no change", "least_change_taken_as_resolved": "7%"}, "dielectric constant κ": {"bar": "missed, with an error in a change of 37% (45% among films), against a bar of 15% and 90% for predicting no change", "least_change_taken_as_resolved": "57%"}, "Tauc gap": {"bar": "missed, with an error in a change of 23%, against a bar of 9% and 39% for predicting no change", "least_change_taken_as_resolved": "26%"}, "mean bond length": {"bar": "missed, with an error in a change of 2.7% among films, against a bar of 2% and 22% for predicting no change", "least_change_taken_as_resolved": "4%"}, "mean coordination number": {"bar": "missed, with an error in a change of 13% (15% among films), against a bar of 10% and 69% for predicting no change", "least_change_taken_as_resolved": "17%"}}}, "atoms_in_the_cell": {"Al": 10, "Ge": 5, "O": 63, "Ti": 19}, "density_g_per_cm3": 3.848, "youngs_modulus_gpa": 128.114, "mean_coordination": 5.176, "mean_bond_length_angstrom": 1.904, "formation_energy_ev_per_atom": -3.018, "static_dielectric_constant": 19.932, "refractive_index": 2.134, "tauc_gap_ev": 4.019, "bulk_modulus_gpa": 104.989, "shear_modulus_gpa": 49.403, "electronic_dielectric_constant": 4.339, "hse06_gap_between_levels_at_gamma_ev": 4.202, "failures": [], "structure_from_the_learned_potential": {"cubic_cell_side_angstrom": 10.332, "positions_angstrom": {"Al": [[9.867, 9.365, 1.987], [8.974, 1.928, 2.703], [3.683, 5.217, 2.596], [5.675, 7.542, 4.015], [1.712, 2.099, 6.743], [5.781, 9.271, 1.499], [2.791, 8.236, 5.513], [9.332, 0.218, 6.823], [1.567, 9.519, 8.458], [8.967, 2.677, 5.647]], "Ge": [[9.847, 1.275, 9.811], [1.029, 3.679, 3.815], [3.123, 4.253, 5.855], [3.979, 0.785, 5.183], [10.086, 7.964, 4.923]], "O": [[8.205, 0.762, 10.175], [10.324, 1.684, 6.526], [10.098, 9.311, 5.916], [6.388, 8.506, 0.014], [9.158, 8.692, 0.512], [5.32, 0.921, 4.046], [2.023, 2.615, 10.235], [6.685, 6.361, 4.968], [5.131, 3.757, 3.109], [4.528, 2.16, 9.383], [6.303, 7.668, 7.558], [0.207, 5.089, 3.103], [9.873, 2.826, 9.092], [2.593, 6.553, 2.021], [4.351, 6.099, 7.966], [9.565, 6.464, 5.635], [9.323, 4.039, 6.857], [3.756, 1.458, 1.957], [4.351, 7.565, 5.166], [6.05, 0.285, 8.852], [8.933, 0.169, 2.978], [10.267, 10.33, 8.576], [2.803, 3.384, 7.551], [8.776, 5.206, 10.058], [1.234, 8.739, 1.932], [2.208, 5.193, 9.455], [6.577, 9.303, 5.396], [4.093, 8.916, 1.704], [7.253, 1.907, 3.129], [4.47, 9.033, 8.286], [8.561, 7.672, 8.747], [9.576, 7.987, 3.253], [0.308, 6.082, 8.195], [2.666, 10.092, 9.977], [7.53, 5.038, 2.447], [1.46, 7.507, 4.508], [4.861, 0.667, 6.717], [0.301, 0.676, 0.984], [4.869, 4.589, 5.711], [7.264, 2.791, 8.663], [7.509, 3.667, 5.083], [1.186, 3.783, 5.632], [7.924, 9.848, 7.667], [2.709, 4.6, 3.971], [6.015, 0.637, 1.166], [10.265, 6.432, 1.168], [1.193, 7.997, 9.499], [8.152, 1.032, 5.552], [6.5, 8.825, 3.025], [6.041, 5.952, 10.171], [2.355, 0.68, 7.654], [3.532, 7.334, 9.883], [2.138, 8.282, 7.214], [6.303, 3.137, 0.891], [7.069, 5.141, 7.625], [2.984, 2.241, 5.345], [5.193, 6.201, 2.771], [4.015, 4.496, 0.938], [2.248, 5.763, 6.544], [9.317, 3.096, 1.446], [1.513, 2.526, 2.615], [2.844, 9.883, 4.897], [9.791, 2.736, 4.066]], "Ti": [[7.224, 0.194, 4.134], [2.384, 6.638, 8.354], [9.156, 4.851, 1.572], [5.47, 2.035, 2.392], [6.477, 4.661, 4.164], [7.922, 9.216, 9.529], [5.862, 5.977, 6.717], [9.86, 7.039, 9.743], [6.413, 1.743, 9.882], [2.115, 1.491, 1.296], [3.21, 3.736, 9.538], [0.992, 6.89, 2.667], [5.227, 7.353, 9.148], [5.892, 4.933, 1.235], [0.278, 5.362, 6.566], [4.051, 0.507, 8.552], [2.701, 8.482, 0.77], [6.141, 9.503, 7.143], [8.452, 4.083, 8.549]]}}, "structure_relaxed_by_dft": {"cubic_cell_side_angstrom": 10.325, "positions_angstrom": {"Al": [[9.866, 9.361, 1.979], [8.972, 1.931, 2.707], [3.69, 5.206, 2.602], [5.671, 7.557, 4.024], [1.7, 2.103, 6.741], [5.779, 9.273, 1.488], [2.785, 8.229, 5.514], [9.329, 0.21, 6.815], [1.563, 9.507, 8.455], [8.948, 2.671, 5.651]], "Ge": [[9.846, 1.284, 9.809], [1.023, 3.679, 3.825], [3.127, 4.24, 5.856], [3.968, 0.784, 5.172], [10.067, 7.951, 4.916]], "O": [[8.195, 0.766, 10.16], [10.306, 1.681, 6.531], [10.107, 9.3, 5.91], [6.393, 8.512, 0.009], [9.158, 8.674, 0.509], [5.319, 0.935, 4.042], [2.012, 2.591, 10.235], [6.684, 6.365, 4.96], [5.122, 3.778, 3.09], [4.527, 2.167, 9.381], [6.303, 7.673, 7.543], [0.197, 5.091, 3.113], [9.884, 2.844, 9.094], [2.6, 6.548, 2.018], [4.355, 6.106, 7.954], [9.55, 6.452, 5.637], [9.308, 4.036, 6.842], [3.755, 1.475, 1.964], [4.344, 7.549, 5.173], [6.027, 0.307, 8.833], [8.937, 0.17, 2.976], [10.254, 10.315, 8.576], [2.809, 3.378, 7.556], [8.757, 5.213, 10.062], [1.234, 8.727, 1.931], [2.206, 5.187, 9.448], [6.54, 9.292, 5.381], [4.092, 8.926, 1.7], [7.25, 1.905, 3.124], [4.473, 9.032, 8.271], [8.564, 7.669, 8.72], [9.567, 7.972, 3.239], [0.292, 6.063, 8.197], [2.667, 10.068, 9.958], [7.521, 5.041, 2.446], [1.456, 7.495, 4.51], [4.847, 0.671, 6.709], [0.298, 0.664, 0.986], [4.873, 4.593, 5.705], [7.283, 2.787, 8.642], [7.489, 3.656, 5.093], [1.185, 3.769, 5.647], [7.917, 9.849, 7.658], [2.704, 4.596, 3.973], [6.009, 0.644, 1.158], [10.278, 6.412, 1.165], [1.2, 7.975, 9.496], [8.137, 1.024, 5.548], [6.498, 8.827, 3.014], [6.038, 5.957, 10.16], [2.344, 0.678, 7.646], [3.548, 7.335, 9.872], [2.144, 8.273, 7.215], [6.298, 3.14, 0.889], [7.07, 5.148, 7.633], [2.978, 2.241, 5.341], [5.188, 6.215, 2.772], [4.011, 4.494, 0.93], [2.25, 5.756, 6.542], [9.303, 3.095, 1.443], [1.502, 2.517, 2.623], [2.839, 9.866, 4.868], [9.774, 2.739, 4.072]], "Ti": [[7.214, 0.188, 4.126], [2.408, 6.62, 8.34], [9.145, 4.853, 1.575], [5.473, 2.036, 2.381], [6.464, 4.657, 4.17], [7.937, 9.2, 9.512], [5.872, 5.982, 6.708], [9.859, 7.028, 9.741], [6.421, 1.755, 9.869], [2.107, 1.48, 1.312], [3.204, 3.723, 9.549], [0.995, 6.872, 2.671], [5.236, 7.353, 9.137], [5.895, 4.94, 1.238], [0.281, 5.356, 6.57], [4.039, 0.512, 8.552], [2.703, 8.456, 0.777], [6.128, 9.513, 7.143], [8.469, 4.091, 8.542]]}}, "run_times": ["melt and quench on the learned potential PET-MAD-S 1.6 (with VASP's single points, to correct its pressure), 6 runs (97 to 102 atoms): 7,670 to 9,325 s each on 4 vCPUs (AMD EPYC).", "r²SCAN+rVV10 relaxation in VASP, 6 runs (97 to 102 atoms): 882 to 4,997 s each on 16 vCPUs (AMD EPYC, Intel Xeon).", "r²SCAN response to a field in VASP, 4 runs (97 to 102 atoms): 1,135 to 1,850 s each on 16 vCPUs (AMD EPYC).", "r²SCAN+rVV10 force constants in VASP, 4 runs (97 to 102 atoms): 795 to 1,663 s each on 16 vCPUs (AMD EPYC, Intel Xeon).", "r²SCAN+rVV10 elastic constants in VASP, 5 runs (97 to 102 atoms): 1,374 to 4,908 s each on 16 vCPUs (AMD EPYC, Intel Xeon).", "HSE06 levels in VASP, 4 runs (97 to 102 atoms): 224 to 313 s each on 16 vCPUs (AMD EPYC).", "r²SCAN optical spectrum in VASP, 4 runs (97 to 102 atoms): 551 to 795 s each on 16 vCPUs (AMD EPYC, Intel Xeon).", "r²SCAN+rVV10 elastic constants in VASP, with no result: 8,030 s on 16 vCPUs (AMD EPYC)."]}